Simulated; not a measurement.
{"formula": "Sr2Ir2In", "space_group": "Immm", "property": "orbital make-up of the electronic states", "method": {"name": "r²SCAN, with Löwdin's projections of the states", "program": "our DFT code", "known_error": "In our tests on 61 crystals, our DFT code and VASP agreed within 0.05 eV on a centre and 1 point on a share nine times in ten, but another choice of orbitals often changes a share by 10 to 60% of itself, and typically moves a centre by 0.1 eV, or by 0.3 for an early metal's d and 0.7 for a metal's p."}, "notes": ["Our DFT code projects the states on free atoms' orbitals, made orthogonal by Löwdin's method, and our own script averages over energy, so counts and shares are approximate.", "A shell's centre is the mean energy of the middle 80% of its filled states, over all its element's atoms, and its marks are the means around their 10% and 90% points. Its count includes its share of the bonds, so a formally empty shell has one too.", "Energies are from the Fermi level, and states are counted down to −12 eV, or −17 for In 5s and In 5p. A shell may have gaps between its marks, so its centre is a mean and needn't be a level. Weight in a distant band can pull a mark far out, and the centre too.", "Densities of states are of both spins, and are converged to about 5%, except beside narrow peaks and in dips. Those at the Fermi level are averaged over about 0.1 eV, so beside a steep edge they take in its tail.", "The rest of the states lies in shells that aren't named, such as most elements' outer s, or in no orbital, as between the atoms. Most metals' empty p shells aren't projected on, so their neighbours' counts and shares take in part of that weight.", "The empty d shell of Sr is projected on for the shares, and not for the counts.", "The d shell of Sr is wide enough to take in part of the neighbours' states, so its weight at the Fermi level can be too high.", "These states are calculated without spin–orbit coupling, which would split In 5p and Ir 5d."], "caution": "The crystal's structure or ground state is in some doubt; see the notes after the results.", "structure": {"cell": {"a": 4.363, "b": 5.924, "c": 9.476}, "sites": [["Sr", "4i", 0, 0, 0.2968], ["Ir", "4g", 0, 0.2876, 0], ["In", "2b", 0, 0.5, 0.5]], "relaxed_in": "r²SCAN", "starting_structure": "a calculated one from the Alexandria database"}, "values": {"filled_shells": {"Ir 5d": {"electrons_per_atom": 8.4, "centre_eV": -2.09, "lower_mark_eV": -3.4, "upper_mark_eV": -0.7}, "In 5s": {"electrons_per_atom": 1.4, "centre_eV": -5.85, "lower_mark_eV": -7.1, "upper_mark_eV": -2.0}, "In 5p": {"electrons_per_atom": 2.3, "centre_eV": -2.56, "lower_mark_eV": -4.5, "upper_mark_eV": -0.7}}, "states_at_the_fermi_level_per_eV_per_atom": 0.37, "mean_states_per_eV_per_atom_in_ranges_from_the_fermi_level": {"−1.5 to 0 eV": 0.9, "−0.3 to 0 eV": 0.63, "0 to 0.3 eV": 0.35, "0 to 1.5 eV": 0.53}, "shares_at_the_fermi_level_percent": {"Ir 5d": 47, "Sr 4d": 20, "In 5p": 16, "In 5s": 1, "the rest": 16}, "states_at_the_fermi_level_per_eV_per_atom_of_its_element": {"Sr 4d": 0.19, "Ir 5d": 0.43, "In 5s": 0.015, "In 5p": 0.29}}, "ground_state": {"method": "r²SCAN", "program": "our DFT code", "energy_above_hull_meV_per_atom": 20, "magnetic_order": "none"}, "notes_on_the_results": {"notes": ["Within 1.5 eV of the Fermi level the density of states, per eV and atom and averaged over about 0.1 eV, is highest (2.24) at the lower end of that range. Within 1.5 eV of the Fermi level it is lowest (0.35) at +0.10 eV.", "The remaining notes are on the crystal's structure and ground state.", "Another structure of this formula, one from OQMD in space group C2/c, lies 10 meV per atom below the crystal.", "Spin–orbit coupling takes the ground state's density of states at the Fermi level from 0.37 to 0.49 per eV per atom."]}, "run_times": {"this_property": ["Our DFT code, r²SCAN single point with density of states, 2 runs (5 atoms, 9×9×9 k-mesh, 17×17×17 k-mesh for the density of states): 17 to 43 s each on 16 vCPUs (Intel Xeon).", "Of these, the runs added for the analysis of the shells (methods run: r²SCAN) used 11 vCPU-minutes.", "Of these, the runs added for the analysis of the Fermi level (methods run: r²SCAN) used 4.5 vCPU-minutes.", "A calculation may also rest on runs that weren't added for it."]}}